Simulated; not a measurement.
{"formula": "CdMoTeO6", "space_group": "P-42_1m", "property": "an insulator's gap by GW with its levels iterated, and r²SCAN's screening held", "method": {"name": "evGW₀, starting from the crystal as relaxed in r²SCAN+rVV10", "program": "VASP 6.6.1; our DFT code", "as_run": ["evGW₀, by VASP on top of our DFT code's G₀W₀, on the structure that r²SCAN+rVV10 relaxed in our DFT code, without spin–orbit coupling or phonons. The levels in G are iterated, while the orbitals and the screening stay r²SCAN's."], "by_quantity": ["band gap, least direct gap: evGW₀"], "in_general": "The quasiparticle levels are put back into the Green's function until they reproduce themselves, while the orbitals and the screening stay r²SCAN's. That suits s and p semiconductors, and fails where r²SCAN's bands are poor. Spin–orbit coupling and phonons are left out. On nine simple solids it missed measured gaps, with phonons' effect removed, by 0.1 eV on average and 0.4 at worst. Our DFT code calculates the first step and VASP the further cycles. Our own scripts extrapolate the first step in plane waves and k-points, add the cycles' change, and interpolate onto denser bands."}, "notes": ["evGW₀, by VASP on top of our DFT code's G₀W₀, on the structure that r²SCAN+rVV10 relaxed in our DFT code, without spin–orbit coupling or phonons. The levels in G are iterated, while the orbitals and the screening stay r²SCAN's."], "values": {"band_gap_by_evGW₀_in_eV": 5.26, "least_direct_gap_by_evGW₀_in_eV": 5.33}, "structure": {"cell": {"a": 5.261, "c": 8.991}, "sites": [["Cd", "2a", 0, 0, 0], ["Mo", "2c", 0, 0.5, 0.3155], ["Te", "2c", 0, 0.5, 0.7383], ["O", "4e", 0.1821, 0.6821, 0.4321], ["O", "4e", 0.2823, 0.7823, 0.7869], ["O", "4e", 0.306, 0.806, 0.1258]], "relaxed_in": "r²SCAN+rVV10", "starting_structure": "a measured one from the Crystallography Open Database"}, "notes_on_the_results": {"notes": ["Band gap by evGW₀: 5.26 eV, indirect, from a point near k = (0.38, 0.38, 0.5) to R. The least direct gap is 5.33 eV, at R. Here k is in the reciprocal axes of the conventional cell.", "Between the two edge states r²SCAN gives a gap of 3.48 eV, one step of GW from it gives 4.98 and evGW₀ gives 5.26.", "One step keeps only the share Z of the correction, 0.77 at the top and 0.78 at the bottom, and iterating the levels restores part of the rest.", "Convergence: the first step is our DFT code's, extrapolated in its k-mesh and basis, with a remainder that is fitted to higher cutoffs in small cells. What the cycles add to it is VASP's, on 8 k-points with the screening cut off at 100 eV. The numerical error is about ±0.09 eV, its largest part from the first step's extrapolations."], "on_the_method": {"caveats": ["The numerical error is about ±0.09 eV, its largest part from the first step's extrapolations."], "uncertainty_of_the_calculation": {"band gap": "0.09 eV"}}}, "run_times": {"this_calculation": ["Our DFT code, G₀W₀@r²SCAN quasiparticle energies with their ground state, 4 runs (18 atoms): from 16 s (4 k-points, 651 bands, 100 eV screening cutoff) to 68 s (4 k-points, 1,284 bands, 165 eV screening cutoff) on 4 vCPUs (AMD EPYC), summing to 2.6 min.", "Our DFT code, G₀W₀@r²SCAN quasiparticle energies with their ground state, 2 runs (18 atoms): 52 s (4 k-points, 2,455 bands, 260 eV screening cutoff) and 1.7 min (32 k-points, 651 bands, 100 eV screening cutoff) on 16 vCPUs.", "Our DFT code, r²SCAN+rVV10 single point with band energies (18 atoms, 36 k-points, bands at 3 k-points): 9 s on 4 vCPUs (AMD EPYC).", "Our DFT code, r²SCAN single point, 2 runs (18 atoms): 18 s (36 k-points) and 24 s (150 k-points) on 4 vCPUs (AMD EPYC).", "Our DFT code, r²SCAN single point with band energies, 4 runs (18 atoms, 36 k-points): from 9 s (bands at 3 k-points) to 32 s (bands at 45 k-points) on 4 vCPUs (AMD EPYC), summing to 81 s.", "Our DFT code, r²SCAN+SOC single point with band energies (18 atoms, 36 k-points, with a search for the band edges over many further k-points): 16 s on 16 vCPUs (AMD EPYC)."]}}